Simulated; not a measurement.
{"material": "Ba₀.₅Pb₀.₅HfO₃/LaSc₀.₅In₀.₅O₃ on Ca₀.₅Pb₀.₅ZrO₃(001)", "family": "junctions of perovskite oxides", "design": {"substrate": "Ca0.5Pb0.5ZrO3", "face": "001", "first": "Ba0.5Pb0.5HfO3", "second": "LaSc0.5In0.5O3"}, "junction": "Ba₀.₅Pb₀.₅HfO₃/LaSc₀.₅In₀.₅O₃ on Ca₀.₅Pb₀.₅ZrO₃(001)", "structure": "perovskite", "substrate": "Ca₀.₅Pb₀.₅ZrO₃", "face": "(001)", "method": {"program": "dft", "version": "0.2.0 for most permittivities and relaxations of superlattices", "settings": "PAW at 520 eV. Each layer is relaxed in r²SCAN as a strained bulk crystal. Its band edges are those of a dielectric-dependent hybrid, which is PBE0 with its share of exact exchange set once to the inverse of the layer's electronic permittivity in r²SCAN. r²SCAN adds the shifts from a finer k-mesh and from spin–orbit coupling. The potentials at the atoms of an r²SCAN superlattice line up the two layers, whose middles are held while the interfaces relax, and the barriers are the mean of its two interfaces'."}, "check_against_measurements": {"summary": "The barrier for holes was compared with five measured junctions (Schafranek et al., 2011; Treske et al., 2015; Baniecki et al., 2017; Kim et al., 2019; Hoffmann et al., 2026), which are too few for a verdict. Two of the five are photoemission values that their authors think 0.3 and 0.4 eV too small, and two more junctions were left out since laboratories disagree. Its mean error was 0.58 eV in a value, more than the measured values' mean size of 0.34 eV, and 0.43 eV in a change between two junctions, which beats predicting no change (0.73 eV) only through one of the five. Two barriers calculated as 1.1 eV were measured as 0.16 and 0.30 eV, and one calculated as −0.54 eV as 0.15 eV. HSE06, which hadn't been chosen beforehand, did better on the same five, with 0.37 eV in a value and 0.16 eV in a change. The barrier for electrons did worse than predicting no change, with a mean error of 1.2 eV on six junctions, whose values were derived from valence offsets and gaps, or from tunnelling fits that their authors call underestimates (Kim et al., 2017 and 2019; Cho et al., 2021). Alloys and the gaps are unchecked.", "properties": {"barrier for holes": {"bar": "missed, with too few cases, an error in a change of 0.43 eV, against a bar of 0.35 and 0.73 for predicting no change, and an error in a value of 0.58 eV, against a bar of 0.17", "least_change_taken_as_resolved": "0.75 eV"}}, "failed": {"barrier for electrons": "an error in a change of 0.83 eV, against a bar of 0.13 and 0.27 for predicting no change"}}, "warnings": "An alloy is one small ordered cell, the interfaces are undoped, and the atoms don't vibrate. Whether a layer could be grown, or would relax its strain, separate or take another structure, is untested. Each bulk layer keeps a centre of inversion, so a ferroelectric is calculated unpolarised. The superlattice's free planes can polarise. In five junctions with a titanate, barring their moves in the plane changed the r²SCAN line-up by up to 0.05 eV. Relaxed in the DFT code's r²SCAN, eleven alloys' lattice constants lay from 0.1% below to 0.8% above the interpolated ones, so an alloy's strains can be out by that much. Two B cations in equal amounts are in rock-salt order, whose gap may be far from a random alloy's. The layers share an AO plane at one interface and a BO₂ plane at the other, and the barriers are the mean of the two. Those planes leave no charge even where the cations' valences differ, so any electron gas is left out.", "definitions": "The barrier for electrons is the second layer's conduction edge less the first's, and that for holes is the first's valence edge less the second's. Of the four methods, the last is the result, and the only one that the check against measurements speaks of. The substrate only sets the lattice in the plane. Strain is positive under tension, against a lattice that in an alloy is interpolated linearly between calculated ones.", "barriers_from_the_first_layer_into_the_second_eV": {"r²SCAN": {"electrons": 0.905, "holes": -0.027}, "HSE06": {"electrons": 1.226, "holes": 0.211}, "dielectric-dependent hybrid": {"electrons": 1.267, "holes": 0.312}, "that hybrid with spin–orbit coupling": {"electrons": 2.047, "holes": 0.312}}, "calculated_alignment": "straddling (type I)", "layers": [{"material": "Ba₀.₅Pb₀.₅HfO₃", "is_an_ordered_model_of_an_alloy": true, "strains_along_the_cell_vectors_in_the_plane_percent": [-1.76, -1.76], "principal_strains_in_the_plane_percent": [-1.76, -1.76], "strain_along_the_growth_percent": 1.71, "mean_bonds_A": {"Hf–O": 2.078}, "mean_B_O_B_angles_degrees": {"in the plane": 162.1, "across the plane": 173.5}, "electronic_permittivity_r2scan": 5.05, "share_of_exact_exchange": 0.198, "orbitals_of_the_edges_r2scan": {"valence": {"O 2p": 0.788, "Pb 6s": 0.206}, "conduction": {"O 2s": 0.11, "O 2p": 0.09, "Hf 5s": 0.006, "Hf 6s": 0.008, "Hf 5d": 0.034, "Ba 5s": 0.007, "Ba 6s": 0.053, "Pb 6p": 0.691}}, "gap_eV": {"r²SCAN": 3.896, "HSE06": 4.51, "dielectric-dependent hybrid": 4.824, "that hybrid with spin–orbit coupling": 4.043}, "structure_before_relaxing_A": {"symbols": ["O", "O", "O", "O", "O", "O", "O", "O", "O", "O", "O", "O", "Hf", "Hf", "Hf", "Hf", "Ba", "Pb", "Ba", "Pb"], "cell": [[5.758, 0.0, 0.0], [0.0, 5.758, 0.0], [0.0, 0.0, 8.376639]], "positions": [[1.29555, 1.58345, -0.209434], [4.17455, 1.29555, 0.209434], [1.58345, 4.46245, -0.209434], [4.46245, 4.17455, 0.209434], [0.287875, 0.0, 2.09416], [2.591125, 2.879, 2.09416], [1.58345, 1.29555, 4.397753], [4.46245, 1.58345, 3.978886], [1.29555, 4.17455, 4.397753], [4.17455, 4.46245, 3.978886], [-0.287875, 0.0, 6.282479], [3.166875, 2.879, 6.282479], [0.0, 0.0, 0.0], [2.879, 2.879, 0.0], [0.0, 0.0, 4.188319], [2.879, 2.879, 4.188319], [2.879, 0.0, 2.09416], [0.0, 2.879, 2.09416], [2.879, 0.0, 6.282479], [0.0, 2.879, 6.282479]]}, "structure_after_relaxing_A": {"symbols": ["O", "O", "O", "O", "O", "O", "O", "O", "O", "O", "O", "O", "Hf", "Hf", "Hf", "Hf", "Ba", "Pb", "Ba", "Pb"], "cell": [[5.758, 0.0, 0.0], [0.0, 5.758, 0.0], [0.0, -0.025698, 8.430081]], "positions": [[1.214199, 1.640865, 8.365838], [4.09742, 1.220378, 0.046486], [1.66058, 4.511923, 8.383594], [4.543801, 4.091437, 0.064242], [0.07365, -0.006425, 2.10752], [2.713899, 2.872575, 2.10752], [1.66058, 1.207529, 4.261527], [4.543801, 1.653714, 4.150798], [1.214199, 4.078588, 4.279283], [4.09742, 4.524772, 4.168554], [5.68435, -0.019274, 6.322561], [3.044101, 2.859726, 6.322561], [0.0, 0.0, 0.0], [2.879, 2.879, -0.0], [0.0, -0.012849, 4.21504], [2.879, 2.866151, 4.21504], [2.89288, -0.006425, 2.10752], [0.115155, 2.872575, 2.10752], [2.86512, -0.019274, 6.322561], [-0.115155, 2.859726, 6.322561]]}}, {"material": "LaSc₀.₅In₀.₅O₃", "is_an_ordered_model_of_an_alloy": true, "strains_along_the_cell_vectors_in_the_plane_percent": [-0.48, -0.48], "principal_strains_in_the_plane_percent": [-0.48, -0.48], "strain_along_the_growth_percent": 0.37, "mean_bonds_A": {"In–O": 2.164, "Sc–O": 2.1}, "mean_B_O_B_angles_degrees": {"in the plane": 147.0, "across the plane": 145.5}, "electronic_permittivity_r2scan": 4.52, "share_of_exact_exchange": 0.221, "orbitals_of_the_edges_r2scan": {"valence": {"O 2p": 0.947, "In 4d": 0.015, "La 5p": 0.025, "La 5d": 0.008}, "conduction": {"O 2s": 0.028, "O 2p": 0.041, "In 5p": 0.042, "Sc 3d": 0.337, "La 5d": 0.268, "La 4f": 0.278}}, "gap_eV": {"r²SCAN": 4.774, "HSE06": 5.946, "dielectric-dependent hybrid": 6.402, "that hybrid with spin–orbit coupling": 6.402}, "structure_before_relaxing_A": {"symbols": ["O", "O", "O", "O", "O", "O", "O", "O", "O", "O", "O", "O", "In", "Sc", "Sc", "In", "La", "La", "La", "La"], "cell": [[5.758, 0.0, 0.0], [0.0, 5.758, 0.0], [0.0, 0.0, 8.205849]], "positions": [[1.29555, 1.58345, -0.205162], [4.17455, 1.29555, 0.205162], [1.58345, 4.46245, -0.205162], [4.46245, 4.17455, 0.205162], [0.287877, 0.0, 2.051462], [2.591123, 2.879, 2.051462], [1.29555, 1.58345, 4.308087], [4.17455, 1.29555, 3.897762], [1.58345, 4.46245, 4.308087], [4.46245, 4.17455, 3.897762], [-0.287877, 0.0, 6.154387], [3.166877, 2.879, 6.154387], [0.0, 0.0, 0.0], [2.879, 2.879, 0.0], [0.0, 0.0, 4.102925], [2.879, 2.879, 4.102925], [2.879, 0.0, 2.051462], [0.0, 2.879, 2.051462], [2.879, 0.0, 6.154387], [0.0, 2.879, 6.154387]]}, "structure_after_relaxing_A": {"symbols": ["O", "O", "O", "O", "O", "O", "O", "O", "O", "O", "O", "O", "In", "Sc", "Sc", "In", "La", "La", "La", "La"], "cell": [[5.758, 0.0, 0.0], [0.0, 5.758, 0.0], [-0.008868, 0.0, 8.212647]], "positions": [[1.182637, 1.734996, 7.761108], [4.021773, 1.186942, 0.471706], [1.727359, 4.571058, 7.740941], [4.566494, 4.023004, 0.451538], [0.600482, 0.20582, 2.09017], [2.274084, 3.08482, 2.016154], [1.138338, 1.692058, 4.578029], [4.066072, 1.144004, 3.654785], [1.68306, 4.613996, 4.557862], [4.610793, 4.065942, 3.634618], [5.14865, -0.20582, 6.122477], [3.475048, 2.67318, 6.196493], [-0.0, -0.0, -0.0], [2.879, 2.879, 0.0], [-0.004434, -0.0, 4.106323], [2.874566, 2.879, 4.106323], [2.942565, -0.248979, 2.058539], [-0.067999, 2.630021, 2.047784], [2.806567, 0.248979, 6.154108], [0.059131, 3.127979, 6.164862]]}}], "superlattice": {"thicknesses_A": {"Ba₀.₅Pb₀.₅HfO₃": 23.2, "LaSc₀.₅In₀.₅O₃": 26.7}, "atoms_held": [1, 3, 6, 8, 11, 14, 17, 20, 23, 26, 29, 31, 34, 36, 39, 42, 45, 48, 51, 53, 56, 59, 63, 66, 70, 73, 76, 79, 82, 85, 89, 92, 95, 98, 102, 105, 108, 111, 115, 118], "structure_before_relaxing_A": {"symbols": ["O", "O", "O", "O", "O", "O", "O", "O", "O", "O", "O", "O", "O", "O", "O", "O", "O", "O", "O", "O", "O", "O", "O", "O", "O", "O", "O", "O", "O", "O", "O", "O", "O", "Hf", "Hf", "Hf", "Hf", "Hf", "Hf", "Hf", "Hf", "Hf", "Hf", "Hf", "Ba", "Ba", "Ba", "Pb", "Pb", "Pb", "Ba", "Ba", "Pb", "Pb", "Pb", "O", "O", "O", "O", "O", "O", "O", "O", "O", "O", "O", "O", "O", "O", "O", "O", "O", "O", "O", "O", "O", "O", "O", "O", "O", "O", "O", "O", "O", "O", "O", "O", "O", "O", "O", "O", "O", "O", "O", "In", "In", "In", "Sc", "Sc", "Sc", "Sc", "Sc", "Sc", "Sc", "In", "In", "In", "La", "La", "La", "La", "La", "La", "La", "La", "La", "La", "La", "La", "La"], "cell": [[5.758, 0.0, 0.0], [0.0, 5.758, 0.0], [-0.028821, -0.07067, 49.873826]], "positions": [[1.185378, 1.595894, 49.809583], [1.214199, 1.640865, 8.365838], [1.214199, 1.615167, 16.795919], [4.09742, 1.19468, 8.476567], [4.09742, 1.168982, 16.906648], [1.631759, 4.466952, 49.827339], [1.66058, 4.511923, 8.383594], [1.66058, 4.486225, 16.813675], [4.543801, 4.065739, 8.494323], [4.543801, 4.040041, 16.924404], [0.07365, 5.751575, 2.10752], [0.07365, 5.725877, 10.537601], [0.07365, 5.700179, 18.967682], [2.713899, 2.872575, 2.10752], [2.713899, 2.846877, 10.537601], [2.713899, 2.821179, 18.967682], [1.66058, 1.207529, 4.261527], [1.66058, 1.181831, 12.691608], [1.66058, 1.156133, 21.121689], [4.543801, 1.653714, 4.150798], [4.543801, 1.628016, 12.580879], [4.543801, 1.602318, 21.01096], [1.214199, 4.078588, 4.279283], [1.214199, 4.05289, 12.709364], [1.214199, 4.027192, 21.139445], [4.09742, 4.524772, 4.168554], [4.09742, 4.499074, 12.598635], [4.09742, 4.473376, 21.028716], [5.68435, 5.738726, 6.322561], [5.68435, 5.713028, 14.752642], [3.044101, 2.859726, 6.322561], [3.044101, 2.834028, 14.752642], [3.044101, 2.80833, 23.182723], [0.0, 0.0, 0.0], [0.0, 5.732302, 8.430081], [0.0, 5.706604, 16.860162], [2.879, 2.853302, 8.430081], [2.879, 2.827604, 16.860162], [0.0, 5.745151, 4.21504], [0.0, 5.719453, 12.645121], [0.0, 5.693755, 21.075202], [2.879, 2.866151, 4.21504], [2.879, 2.840453, 12.645121], [2.879, 2.814755, 21.075202], [2.89288, 5.751575, 2.10752], [2.89288, 5.725877, 10.537601], [2.89288, 5.700179, 18.967682], [0.115155, 2.872575, 2.10752], [0.115155, 2.846877, 10.537601], [0.115155, 2.821179, 18.967682], [2.86512, 5.738726, 6.322561], [2.86512, 5.713028, 14.752642], [5.642845, 2.859726, 6.322561], [5.642845, 2.834028, 14.752642], [5.642845, 2.80833, 23.182723], [1.189288, 1.664326, 24.784346], [1.18042, 1.664326, 32.996993], [1.171552, 1.664326, 41.20964], [4.019556, 1.116272, 25.707591], [4.010688, 1.116273, 33.920238], [4.00182, 1.116272, 42.132885], [4.021773, 1.186942, 0.471706], [1.73401, 4.500388, 24.764179], [1.725142, 4.500388, 32.976826], [1.716274, 4.500388, 41.189473], [4.564277, 3.952334, 25.687423], [4.555409, 3.952334, 33.90007], [4.546541, 3.952335, 42.112717], [4.566494, 4.023004, 0.451538], [0.598265, 0.135151, 27.326055], [0.589397, 0.135151, 35.538702], [0.580529, 0.135151, 43.751349], [2.271867, 3.01415, 27.252039], [2.262999, 3.01415, 35.464686], [2.254131, 3.01415, 43.677333], [1.136121, 1.621388, 29.813914], [1.127253, 1.621388, 38.026561], [1.118385, 1.621388, 46.239208], [4.063855, 1.073334, 28.89067], [4.054987, 1.073334, 37.103317], [4.046119, 1.073334, 45.315964], [1.680843, 4.543326, 29.793747], [1.671975, 4.543326, 38.006394], [1.663107, 4.543326, 46.219041], [4.608576, 3.995272, 28.870503], [4.599708, 3.995272, 37.08315], [4.59084, 3.995272, 45.295797], [5.155301, 5.48151, 23.145715], [5.146433, 5.481511, 31.358362], [5.137565, 5.481511, 39.571009], [5.128697, 5.481511, 47.783656], [3.472831, 2.60251, 31.432378], [3.463963, 2.60251, 39.645025], [3.455095, 2.60251, 47.857672], [-0.002217, 5.687331, 25.235885], [-0.011085, 5.68733, 33.448532], [-0.019953, 5.687331, 41.661179], [2.876783, 2.80833, 25.235885], [2.867915, 2.80833, 33.448532], [2.859047, 2.80833, 41.661179], [2.879, 2.879, 0.0], [-0.006651, 5.687331, 29.342208], [-0.015519, 5.687331, 37.554855], [-0.024387, 5.68733, 45.767502], [2.872349, 2.80833, 29.342208], [2.863481, 2.80833, 37.554855], [2.854613, 2.80833, 45.767502], [2.940348, 5.438352, 27.294424], [2.93148, 5.438352, 35.507071], [2.922612, 5.438352, 43.719718], [5.687784, 2.559351, 27.283669], [5.678916, 2.559352, 35.496316], [5.670048, 2.559352, 43.708963], [2.813218, 0.17831, 23.177346], [2.80435, 0.17831, 31.389993], [2.795482, 0.178309, 39.60264], [2.786614, 0.17831, 47.815287], [0.056914, 3.057309, 31.400747], [0.048046, 3.057309, 39.613394], [0.039178, 3.057309, 47.826041]]}, "structure_after_relaxing_A": {"symbols": ["O", "O", "O", "O", "O", "O", "O", "O", "O", "O", "O", "O", "O", "O", "O", "O", "O", "O", "O", "O", "O", "O", "O", "O", "O", "O", "O", "O", "O", "O", "O", "O", "O", "Hf", "Hf", "Hf", "Hf", "Hf", "Hf", "Hf", "Hf", "Hf", "Hf", "Hf", "Ba", "Ba", "Ba", "Pb", "Pb", "Pb", "Ba", "Ba", "Pb", "Pb", "Pb", "O", "O", "O", "O", "O", "O", "O", "O", "O", "O", "O", "O", "O", "O", "O", "O", "O", "O", "O", "O", "O", "O", "O", "O", "O", "O", "O", "O", "O", "O", "O", "O", "O", "O", "O", "O", "O", "O", "O", "In", "In", "In", "Sc", "Sc", "Sc", "Sc", "Sc", "Sc", "Sc", "In", "In", "In", "La", "La", "La", "La", "La", "La", "La", "La", "La", "La", "La", "La", "La"], "cell": [[5.758, 0.0, 0.0], [0.0, 5.758, 0.0], [-0.028821, -0.07067, 49.873826]], "positions": [[1.2265, 1.536798, 49.458559], [1.214199, 1.640865, 8.365838], [1.230273, 1.598018, 16.817797], [4.09742, 1.19468, 8.476567], [4.11122, 1.184481, 16.937717], [1.630395, 4.472577, 49.451648], [1.66058, 4.511923, 8.383594], [1.653856, 4.483203, 16.778709], [4.543801, 4.065739, 8.494323], [4.539811, 4.044499, 16.910216], [0.190432, 5.614392, 2.092264], [0.07365, 5.725877, 10.537601], [0.093216, 5.549992, 18.973736], [2.583509, 2.914187, 2.103604], [2.713899, 2.846877, 10.537601], [2.668065, 2.887108, 18.977426], [1.627621, 1.206286, 4.299922], [1.66058, 1.181831, 12.691608], [1.694028, 1.143991, 21.263059], [4.4437, 1.551969, 4.098576], [4.543801, 1.628016, 12.580879], [4.545342, 1.633193, 20.751561], [1.217643, 4.091881, 4.341324], [1.214199, 4.05289, 12.709364], [1.27179, 4.117613, 21.262746], [4.151373, 4.446457, 4.09875], [4.09742, 4.499074, 12.598635], [4.025974, 4.568711, 21.145462], [5.651391, 5.612553, 6.322429], [5.68435, 5.713028, 14.752642], [3.062043, 2.885766, 6.319541], [3.044101, 2.834028, 14.752642], [3.194421, 2.563932, 23.138552], [-0.023976, 0.034213, 0.002197], [0.0, 5.732302, 8.430081], [6e-06, 5.714368, 16.856753], [2.879, 2.853302, 8.430081], [2.871319, 2.838573, 16.869213], [-0.000775, 5.771023, 4.220665], [-0.0, 5.719453, 12.645121], [-0.015806, 5.726132, 21.080319], [2.844844, 2.861953, 4.181672], [2.879, 2.840453, 12.645121], [2.905572, 2.845594, 21.10048], [2.894457, 5.754566, 2.104037], [2.89288, 5.725877, 10.537601], [2.883569, 5.736091, 18.990156], [0.04645, 3.057339, 2.156205], [0.115155, 2.846877, 10.537601], [0.095087, 2.935738, 18.920914], [2.865778, 5.747731, 6.309213], [2.86512, 5.713028, 14.752642], [5.627085, 3.00995, 6.332333], [5.642845, 2.834028, 14.752642], [5.719045, 2.728187, 23.295399], [1.141274, 1.698123, 25.005021], [1.18042, 1.664326, 32.996993], [1.175102, 1.664654, 41.210871], [4.006879, 1.068922, 25.598021], [4.010688, 1.116273, 33.920238], [4.008999, 1.122686, 42.147615], [4.070852, 1.15054, 0.114929], [1.886883, 4.60753, 24.850617], [1.725142, 4.500388, 32.976826], [1.716938, 4.500812, 41.191135], [4.605306, 3.912941, 25.578354], [4.555409, 3.952334, 33.90007], [4.547151, 3.957435, 42.123845], [4.650115, 4.020828, 0.188236], [0.587071, 0.091461, 27.334471], [0.589397, 0.135151, 35.538702], [0.585312, 0.139265, 43.755772], [2.310102, 3.016261, 27.249612], [2.262999, 3.01415, 35.464686], [2.25628, 3.01544, 43.678567], [1.146187, 1.613195, 29.797097], [1.127253, 1.621388, 38.026561], [1.111921, 1.624437, 46.244829], [4.074898, 1.070128, 28.86192], [4.054987, 1.073334, 37.103317], [4.041172, 1.058528, 45.354362], [1.683082, 4.529779, 29.804057], [1.671975, 4.543326, 38.006394], [1.676644, 4.556325, 46.211784], [4.620313, 3.984279, 28.849697], [4.599708, 3.995272, 37.08315], [4.604649, 3.989654, 45.31986], [5.3748, 5.945119, 23.114711], [5.144113, 5.476176, 31.356275], [5.137565, 5.481511, 39.571009], [5.223709, 5.508732, 47.825045], [3.479975, 2.595926, 31.430858], [3.463963, 2.60251, 39.645025], [3.405344, 2.652712, 47.83056], [0.05151, 5.625939, 25.23749], [-0.011085, 5.68733, 33.448532], [-0.017575, 5.68951, 41.663004], [2.850876, 2.782935, 25.233725], [2.867915, 2.80833, 33.448532], [2.860966, 2.810855, 41.662265], [2.932718, 2.908412, 0.008107], [-0.007303, 5.671941, 29.338184], [-0.015519, 5.687331, 37.554855], [0.00049, 5.680421, 45.76822], [2.889684, 2.80582, 29.339328], [2.863481, 2.80833, 37.554855], [2.844503, 2.811336, 45.76318], [2.943595, 5.435315, 27.258771], [2.93148, 5.438352, 35.507071], [2.930767, 5.440708, 43.733097], [5.715117, 2.527087, 27.257527], [5.678916, 2.559352, 35.496316], [5.670923, 2.560967, 43.719729], [2.929644, 0.058007, 23.186235], [2.803441, 0.174011, 31.385156], [2.795482, 0.178309, 39.60264], [2.818313, 0.184505, 47.82399], [0.066286, 3.051717, 31.389686], [0.048046, 3.057309, 39.613394], [0.015632, 3.026162, 47.85647]]}}, "run_times": ["r²SCAN relaxation of a strained layer in the DFT code, 4 runs (20 atoms): 43 to 132 s each on 16 vCPUs (Intel Xeon).", "r²SCAN bands and permittivity of a strained layer in the DFT code, 2 runs (20 atoms): 176 to 190 s each on 16 vCPUs (Intel Xeon).", "r²SCAN, HSE06, dielectric-dependent hybrid and spin–orbit levels of a strained layer in the DFT code, 2 runs (20 atoms): 248 to 389 s each on 16 vCPUs (Intel Xeon).", "r²SCAN relaxation of the superlattice (120 atoms): 420 s on 16 vCPUs (Intel Xeon)."]}